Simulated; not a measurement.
{"series": "A molecule parts over two of the surface's atoms (the etchant: HBr; the proton's relay: none; the atoms to which its halves are drawn: a cation and P)", "what_changes": "the surface and its site", "about": "These values are gathered from the members' own records, and the series may have further members that aren't given here. A pair of members is compared in the methods that have both. The methods disagree on it if two put it in opposite orders, each by more than any stated margin, and it's otherwise too close to tell if one is within that margin. Signs are counted likewise. A percentage is null where the mean size is within the margin. Agreement between methods doesn't show that they're right.", "quantities": [{"quantity": "the adsorption energy, in eV", "methods_and_checks": ["Plane-wave PAW DFT on slabs in the DFT code, with no zero-point terms. A learned potential proposed the structures, r²SCAN+rVV10 converged them, and any other method is a single point on those. This sort of step hasn't been checked against measurements. Where 17 saddles from the same search were set against experiments, mostly for small molecules on silicon and metals, r²SCAN+rVV10's energy from the gas was off by 0.38 eV on average (70% of their mean size), and too low in 16. RPBE has no dispersion term, so can put a state that dispersion binds, as it does a large adsorbed molecule, far too high. The methods' agreement is therefore also counted without it."], "members": [{"member": "bare GaP(110); Ga and P", "r²SCAN+rVV10": -0.43, "HSE06-D3(BJ)": -0.5, "rev-vdW-DF2": -0.36, "RPBE": 0.06, "ωB97M-V": -0.44}, {"member": "bare InP(110); In and P", "r²SCAN+rVV10": -0.43, "HSE06-D3(BJ)": -0.49, "rev-vdW-DF2": -0.35, "RPBE": 0.03, "ωB97M-V": -0.44}], "agreement": {"margin": 0.03, "all methods but RPBE": {"on_each_member's_sign": {"agree": 2, "disagree": 0}, "on_each_pair's_order": {"agree": 0, "disagree": 0, "too_close_to_tell": 1}}, "all methods": {"on_each_member's_sign": {"agree": 0, "disagree": 1, "too_close_to_tell": 1}, "on_each_pair's_order": {"agree": 0, "disagree": 0, "too_close_to_tell": 1}}, "HSE06-D3(BJ) against r²SCAN+rVV10": {"on_each_member's_sign": {"agree": 2, "disagree": 0}, "on_each_pair's_order": {"agree": 0, "disagree": 0, "too_close_to_tell": 1}, "mean_difference": -0.065, "mean_absolute_difference_as_percent_of_the_mean_size": 15.1, "mean_absolute_difference_in_changes_between_members_as_percent_of_their_mean_size": null}, "rev-vdW-DF2 against r²SCAN+rVV10": {"on_each_member's_sign": {"agree": 2, "disagree": 0}, "on_each_pair's_order": {"agree": 0, "disagree": 0, "too_close_to_tell": 1}, "mean_difference": 0.075, "mean_absolute_difference_as_percent_of_the_mean_size": 17.4, "mean_absolute_difference_in_changes_between_members_as_percent_of_their_mean_size": null}, "ωB97M-V against r²SCAN+rVV10": {"on_each_member's_sign": {"agree": 2, "disagree": 0}, "on_each_pair's_order": {"agree": 0, "disagree": 0, "too_close_to_tell": 1}, "mean_difference": -0.01, "mean_absolute_difference_as_percent_of_the_mean_size": 2.3, "mean_absolute_difference_in_changes_between_members_as_percent_of_their_mean_size": null}, "RPBE against r²SCAN+rVV10": {"on_each_member's_sign": {"agree": 0, "disagree": 1, "too_close_to_tell": 1}, "on_each_pair's_order": {"agree": 0, "disagree": 0, "too_close_to_tell": 1}, "mean_difference": 0.475, "mean_absolute_difference_as_percent_of_the_mean_size": 110.5, "mean_absolute_difference_in_changes_between_members_as_percent_of_their_mean_size": null}}}, {"quantity": "the reaction energy, in eV", "methods_and_checks": ["Plane-wave PAW DFT on slabs in the DFT code, with no zero-point terms. A learned potential proposed the structures, r²SCAN+rVV10 converged them, and any other method is a single point on those. This sort of step hasn't been checked against measurements. Where 17 saddles from the same search were set against experiments, mostly for small molecules on silicon and metals, r²SCAN+rVV10's energy from the gas was off by 0.38 eV on average (70% of their mean size), and too low in 16. RPBE has no dispersion term, so can put a state that dispersion binds, as it does a large adsorbed molecule, far too high. The methods' agreement is therefore also counted without it."], "members": [{"member": "bare GaP(110); Ga and P", "note": "Its path ends as Br (on 1 Ga) + H (on 1 P). It's to the lowest product found, which is at another bond or site than the path. The path's own is -1.55 eV in r²SCAN+rVV10.", "r²SCAN+rVV10": -1.74, "HSE06-D3(BJ)": -1.83, "rev-vdW-DF2": -1.55, "RPBE": -1.1, "ωB97M-V": -1.74}, {"member": "bare InP(110); In and P", "note": "Its path ends as Br (on 1 In) + H (on 1 P). It's to the lowest product found, which is at another bond or site than the path. The path's own is -1.60 eV in r²SCAN+rVV10.", "r²SCAN+rVV10": -1.74, "HSE06-D3(BJ)": -1.82, "rev-vdW-DF2": -1.56, "RPBE": -1.16, "ωB97M-V": -1.78}], "agreement": {"margin": 0.03, "all methods but RPBE": {"on_each_member's_sign": {"agree": 2, "disagree": 0}, "on_each_pair's_order": {"agree": 0, "disagree": 0, "too_close_to_tell": 1}}, "all methods": {"on_each_member's_sign": {"agree": 2, "disagree": 0}, "on_each_pair's_order": {"agree": 0, "disagree": 0, "too_close_to_tell": 1}}, "HSE06-D3(BJ) against r²SCAN+rVV10": {"on_each_member's_sign": {"agree": 2, "disagree": 0}, "on_each_pair's_order": {"agree": 0, "disagree": 0, "too_close_to_tell": 1}, "mean_difference": -0.085, "mean_absolute_difference_as_percent_of_the_mean_size": 4.9, "mean_absolute_difference_in_changes_between_members_as_percent_of_their_mean_size": null}, "rev-vdW-DF2 against r²SCAN+rVV10": {"on_each_member's_sign": {"agree": 2, "disagree": 0}, "on_each_pair's_order": {"agree": 0, "disagree": 0, "too_close_to_tell": 1}, "mean_difference": 0.185, "mean_absolute_difference_as_percent_of_the_mean_size": 10.6, "mean_absolute_difference_in_changes_between_members_as_percent_of_their_mean_size": null}, "ωB97M-V against r²SCAN+rVV10": {"on_each_member's_sign": {"agree": 2, "disagree": 0}, "on_each_pair's_order": {"agree": 0, "disagree": 0, "too_close_to_tell": 1}, "mean_difference": -0.02, "mean_absolute_difference_as_percent_of_the_mean_size": 1.1, "mean_absolute_difference_in_changes_between_members_as_percent_of_their_mean_size": null}, "RPBE against r²SCAN+rVV10": {"on_each_member's_sign": {"agree": 2, "disagree": 0}, "on_each_pair's_order": {"agree": 0, "disagree": 0, "too_close_to_tell": 1}, "mean_difference": 0.61, "mean_absolute_difference_as_percent_of_the_mean_size": 35.1, "mean_absolute_difference_in_changes_between_members_as_percent_of_their_mean_size": null}}}]}